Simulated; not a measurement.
{"formula": "HfZr2Pd4Sb4", "space_group": "I-42m", "property": "refractive index and optical absorption", "method": {"name": "r²SCAN by independent particles, moved to HSE06's gap, without excitons, local fields, phonons or spin–orbit coupling", "program": "dft", "known_error": "In our tests on 54 crystals with direct gaps over 1.2 eV, it missed the refractive index measured below the gap by 3% on average, while Abbe numbers were about a quarter too high, and absorption near the edge was often only half the measured."}, "notes": ["If p, d or f levels of Sb form a band edge, spin–orbit coupling mixes them, which can brighten a weak or forbidden transition, though not one that parity forbids.", "The onsets share the error of HSE06's gap. In our tests on nine compounds of Pd, Pt or Ir without moments, none an oxide, fluoride or chloride, HSE06 missed the measured gap by 0.3 eV on average, either way.", "Coordinates of k are in the reciprocal axes of the conventional cell."], "caution": "Some of these results are doubtful; see the notes after them.", "values": {"refractive_index_at_long_wavelengths": 4.04, "electronic_permittivity": 16.3, "refractive_index_at_589_nm": 5.46, "refractive_index_at_589_nm_by_polarisation": {"across c": 5.28, "along c": 5.81}, "birefringence_at_long_wavelengths": 0.01, "birefringence_at_589_nm": 0.534, "abbe_number": null, "onset_of_direct_absorption_at_1_per_μm_eV": 1.5, "onset_above_band_gap_eV": 0.7, "onset_of_direct_absorption_at_10_per_μm_eV": 1.68, "direct_absorption_at_589_nm_per_μm": 34, "efficiency_of_an_ideal_solar_cell_0.5_μm_thick_by_direct_absorption_percent": 13.5}, "structure": {"cell": {"a": 6.337, "c": 12.507}, "sites": [["Hf", "2a", 0, 0, 0], ["Zr", "4d", 0, 0.5, 0.25], ["Pd", "8i", 0.2389, 0.2389, 0.128], ["Sb", "4c", 0, 0.5, 0], ["Sb", "4e", 0, 0, 0.2605]], "relaxed_in": "r²SCAN", "starting_structure": "a calculated one from the Open Quantum Materials Database"}, "ground_state": {"method": "r²SCAN", "program": "dft", "energy_above_hull_meV_per_atom": 0, "magnetic_order": "none"}, "notes_on_the_results": {"notes": ["Every transition is moved up by 0.20 eV, which makes the least direct gap 1.40 eV, as in HSE06. The band gap in HSE06 is 0.79 eV, and without phonons nothing is absorbed between the two.", "The transition across r²SCAN's least direct gap, at a point near k = (0.13, 0.13, 0), is weak: its Kane energy 2|p|²/m is 0.12 eV, as a mean over polarisations (0.18 across c and 0.00 along c). The first transition at that point whose mean Kane energy is 1 eV or more lies 0.42 eV higher.", "The polarisations' onsets lie close together: their spread, from where one reaches 1 per μm to where all do, is 0.01 eV.", "Up to 8 eV, the mean ε₂, smoothed, has a peak of 25 at 2.6 eV.", "Light of 589 nm lies above the direct gap, so the index there is the real part of a complex one, which we haven't tested and which can change fast with the wavelength. The mean index doesn't rise from 656 nm to 486, where it is 5.33 and 4.67, so it has no Abbe number.", "Sunlight (AM1.5G) offers 55.0 mA/cm² above the band gap of 0.79 eV, of which a film 500 nm thick on a mirror, with no reflection at its front, absorbs 29.8 by direct transitions. With only the radiative loss of a perfect absorber with that gap, a film's efficiency would be 13.5%. With so indirect a gap a real film also absorbs with a phonon's help, as silicon does, and could be far more efficient.", "Spin–orbit coupling, which is left out, narrows the least direct gap by 0.07 eV, and may move the onsets by as much.", "The remaining notes are on the crystal's structure and ground state.", "Without spin–orbit coupling, a narrow gap in r²SCAN of a compound of Sb, Te, Hg or Tl can be too wide as well as too narrow."]}, "run_times": {"this_property": ["HSE06 single point with band energies (11 atoms, 75 k-points, bands at 7 k-points): 98 s on 16 vCPUs (AMD EPYC).", "r²SCAN single point with independent-particle optics, 2 runs (11 atoms, 147 k-points): 41 s (1 k-point for the optics, 52 empty bands) and 8.7 min (83 empty bands) on 4 vCPUs (AMD EPYC).", "Together these used 64 vCPU-minutes."]}}